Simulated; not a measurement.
{"material": "amorphous SiO₂/largely crystalline HfO₂ with an oxide layer of 50% Gd and 50% Tm", "family": "dipole layers between amorphous silica and largely crystalline hafnia", "design": {"dopant": "Tm", "codopant": "Gd", "share": 50}, "added_cations_1e14_per_cm2": {"Gd": 3.63, "Tm": 3.63}, "method": "Learned potentials made this structure. NEP89 quenched the two films, and PET-MAD relaxed them, and then, with every mass set to 25 u, melted the middle of the stack at 5000 K, held it at 3200 K for 4.5 ps, cooled it to 1400 K in 9 ps and then to 100 K, and relaxed it. r²SCAN in VASP at 420 eV (PAW, Γ point, dipole correction) then relaxed it for up to 12 steps, towards 0.12 eV/Å. Atoms tagged 0 stayed where the potentials put them, and those tagged 2 moved as one body. A threshold shift is the vacuum step of a blank, which is the same stack with a layer of HfO₂, less this stack's. The learned potential is poor for open 4f shells, so it melted Y in place of Gd, and only the DFT relaxation tells the two apart. There Gd is trivalent, with its 4f electrons held in the core, so their levels are left out of the gap. The learned potential is poor for open 4f shells, so it melted Lu in place of Tm, and only the DFT relaxation tells the two apart. There Tm is trivalent, with its 4f electrons held in the core, so their levels are left out of the gap. Our DFT code has no PAW file of Eu, Gd or Yb with 4f in the core, so VASP calculated these cells. The undoped ones are our DFT code's.", "check_against_measurements": "This method missed its check: for six elements, differences between mean shifts were 0.32 V off, where 0.25 was allowed and predicting no change gives 0.44. That supports a large change's direction, and not its size. The other quantities are unchecked. Measured with Gd alone, in other stacks: about −0.35 V from a cap of unknown dose, though +0.11 V without the gate's silicon overlayer (Caraveo-Frescas et al., Applied Physics Letters, 2012). No measured shift was compared for Tm.", "limits": "There is no silicon channel, gate metal or fixed charge, and the layer was put at the interface by hand. The potentials have no explicit long-range electrostatics. PET-MAD's energies favour large dipoles more than r²SCAN's do, so it probably exaggerates differences between layers. The slab's free faces can set its gap. The melt's height is fixed by an assumed volume for each oxide, which the added thickness mostly repeats.", "note": "This is one small glass. Its step scatters from glass to glass by 0.6 to 1.2 V, depending on the layer, so only the mean of many is a prediction. A state's shares are of its weight inside VASP's PAW spheres, and another division would give other shares.", "caution": "Some of these results are doubtful; see the notes after them.", "zero_of_the_shifts": "The blank only adds HfO₂ to HfO₂, which should shift nothing, yet its vacuum step lies 0.26 ± 0.05 V from that of the stack with no layer, for an unknown cause. So the zero of these shifts is unsure by about that much, and those from the blank were mostly more negative than the measured ones.", "threshold_shift_of_all_cells_V": {"mean": -0.281, "standard_error": 0.082, "cells": 128, "mean_from_the_stack_with_no_layer": -0.016}, "r2SCAN": {"vacuum_step_hafnia_less_silica_eV": -2.368, "slab_gap_eV": 4.009, "highest_filled_state_shares": {"O": 0.94, "Si": 0.01, "Hf": 0.0, "Tm": 0.0, "Gd": 0.05}, "lowest_empty_state_shares": {"O": 0.15, "Si": 0.0, "Hf": 0.85, "Tm": 0.0, "Gd": 0.0}, "threshold_shift_V": 0.511, "largest_force_left_eV_per_angstrom": 0.343, "dopants": {"Gd": {"effective_coordination_number": 5.23, "oxygen_bond_angstrom": 2.298, "share_of_its_oxygens_on_Si": 0.6, "share_of_its_oxygens_on_Hf": 0.5}, "Tm": {"effective_coordination_number": 4.79, "oxygen_bond_angstrom": 2.201, "share_of_its_oxygens_on_Si": 0.55, "share_of_its_oxygens_on_Hf": 0.6}}, "Si_O_Si_bridges": 38, "oxygens_on_one_Si": 20, "O_O_bonds": 0}, "structure_from_the_learned_potentials": {"cell_angstrom": [10.5, 10.5, 29.0], "elements": "O O Si O Si O O O O O Si Si O O O O O O O Si O O Si O O O O O Si O O O O Si O Si O Si O O Si O O O Si O O O Si O Si Si Si Si Si O O O O O O O O O Si Si Si Si O Si O Si Hf O O O Hf Hf O O O O O O Hf Hf O O O O O O O O O O O O O O O Hf Hf O O Hf Hf O O Hf Hf O O O Hf O O Hf Hf Hf O Hf O O O O O Hf O O Hf Hf O Hf O O O O Hf Hf O O Hf Hf Tm O O O O O Tm O Tm O Gd Gd Gd Tm O O O Gd O O", "tags": "00010011011110000011101100110101000001010110010010111111110011111000000011221221212122212111122122222211211112222122112211212112221121111212111211111111111111111111", "positions_angstrom": [[3.497, 2.172, 6.236], [4.709, 10.22, 8.563], [0.591, 2.062, 8.598], [7.37, 2.565, 9.277], [2.102, 1.363, 6.246], [1.678, 7.81, 5.138], [0.764, 1.835, 10.169], [2.702, 3.049, 11.417], [9.574, 1.588, 8.254], [8.619, 0.768, 10.563], [6.043, 3.434, 9.152], [10.431, 5.421, 11.773], [5.521, 3.851, 10.688], [1.025, 2.388, 5.58], [9.637, 4.157, 6.329], [4.038, 8.484, 5.79], [7.383, 0.137, 8.205], [5.687, 0.768, 6.396], [4.843, 8.405, 10.483], [1.197, 2.603, 11.522], [0.117, 3.826, 11.634], [10.448, 8.305, 8.871], [4.803, 10.018, 10.214], [10.177, 6.102, 10.323], [1.365, 6.654, 7.519], [8.922, 6.267, 7.949], [8.135, 7.712, 10.059], [2.335, 7.793, 9.79], [2.509, 8.99, 5.896], [9.737, 1.653, 14.748], [2.26, 10.498, 5.371], [3.646, 0.322, 10.91], [4.19, 7.248, 8.167], [8.236, 1.189, 9.073], [9.948, 6.637, 5.603], [6.011, 10.142, 7.537], [7.526, 5.428, 5.909], [3.882, 7.337, 9.748], [5.747, 3.474, 6.311], [6.344, 8.171, 13.605], [4.978, 2.168, 6.85], [8.412, 6.803, 16.405], [1.148, 6.062, 12.612], [4.911, 2.234, 8.493], [9.001, 5.64, 6.458], [5.983, 6.053, 12.382], [5.216, 6.1, 6.271], [1.629, 1.094, 7.794], [7.894, 4.079, 16.951], [0.963, 3.523, 7.958], [4.842, 5.092, 11.628], [9.378, 7.104, 9.277], [7.596, 0.468, 11.787], [3.415, 8.296, 14.86], [5.44, 6.845, 13.768], [4.058, 5.935, 10.512], [4.078, 4.564, 12.932], [9.178, 4.64, 17.837], [6.573, 4.87, 8.364], [2.074, 9.091, 7.449], [9.075, 5.706, 12.706], [6.186, 0.072, 10.969], [1.013, 1.658, 12.9], [8.408, 9.834, 12.607], [0.748, 2.214, 14.436], [6.244, 4.941, 6.756], [4.938, 7.596, 6.798], [1.471, 7.997, 8.444], [6.199, 8.6, 7.071], [1.042, 6.544, 5.92], [1.518, 5.007, 5.636], [0.704, 3.779, 6.355], [9.687, 9.074, 19.749], [4.533, 10.369, 20.203], [6.342, 6.469, 22.047], [9.842, 3.946, 21.857], [6.314, 4.064, 19.794], [8.092, 5.353, 22.339], [8.088, 9.232, 23.793], [6.52, 7.81, 17.859], [6.342, 3.944, 21.855], [4.653, 5.186, 20.211], [2.842, 6.468, 22.048], [6.703, 4.885, 17.834], [4.592, 5.354, 22.339], [1.09, 0.106, 22.325], [8.095, 6.794, 23.859], [8.129, 5.251, 20.151], [9.841, 1.225, 22.039], [0.57, 9.242, 16.405], [1.034, 3.772, 14.531], [8.12, 10.428, 20.252], [4.653, 1.493, 16.594], [4.589, 9.233, 23.797], [4.592, 6.793, 23.862], [2.312, 7.502, 18.546], [6.339, 9.197, 21.843], [4.59, 3.98, 23.808], [9.842, 6.471, 22.037], [4.59, 1.538, 23.853], [9.842, 9.2, 21.841], [6.343, 7.943, 23.429], [9.325, 5.938, 14.779], [2.876, 7.201, 15.957], [2.842, 9.194, 21.843], [8.139, 6.589, 18.394], [9.758, 3.831, 19.681], [10.116, 2.168, 18.688], [6.34, 0.165, 18.367], [1.091, 5.354, 22.338], [9.842, 7.941, 23.424], [1.092, 3.98, 23.81], [1.091, 1.537, 23.856], [9.014, 7.839, 14.22], [2.842, 7.943, 23.43], [2.841, 1.22, 22.037], [9.519, 10.242, 18.147], [3.544, 0.534, 15.27], [9.842, 2.687, 23.437], [6.341, 2.686, 23.435], [1.059, 9.982, 20.026], [8.157, 1.156, 18.558], [8.09, 3.979, 23.811], [7.615, 2.475, 17.031], [2.84, 3.944, 21.854], [4.899, 2.743, 19.504], [10.047, 7.41, 18.56], [4.59, 0.104, 22.323], [1.087, 6.792, 23.859], [6.341, 1.221, 22.041], [6.271, 9.057, 19.643], [4.366, 1.126, 18.46], [8.091, 1.538, 23.857], [2.941, 9.002, 19.698], [7.969, 7.928, 19.937], [4.64, 7.897, 19.57], [1.072, 4.668, 20.047], [1.09, 9.232, 23.795], [0.987, 7.482, 17.034], [8.091, 0.107, 22.324], [2.976, 10.147, 18.006], [2.512, 2.128, 18.77], [2.975, 3.953, 19.515], [2.841, 2.686, 23.433], [6.952, 8.395, 15.699], [0.589, 6.16, 15.568], [4.635, 9.158, 15.554], [8.115, 4.275, 15.36], [7.875, 2.714, 19.813], [5.639, 6.411, 15.308], [7.631, 1.778, 14.85], [4.398, 1.42, 13.883], [1.033, 0.731, 17.816], [7.932, 10.293, 15.477], [4.399, 6.629, 17.636], [7.94, 7.697, 12.164], [4.477, 2.002, 11.9], [2.348, 5.355, 14.079], [2.405, 9.435, 14.398], [7.134, 1.667, 12.772], [1.642, 1.39, 15.596], [9.886, 9.819, 14.537], [3.838, 7.262, 13.623], [3.294, 4.858, 17.862]]}, "structure_after_r2SCAN": {"cell_angstrom": [10.5, 10.5, 29.0], "elements": "O O Si O Si O O O O O Si Si O O O O O O O Si O O Si O O O O O Si O O O O Si O Si O Si O O Si O O O Si O O O Si O Si Si Si Si Si O O O O O O O O O Si Si Si Si O Si O Si Hf O O O Hf Hf O O O O O O Hf Hf O O O O O O O O O O O O O O O Hf Hf O O Hf Hf O O Hf Hf O O O Hf O O Hf Hf Hf O Hf O O O O O Hf O O Hf Hf O Hf O O O O Hf Hf O O Hf Hf Tm O O O O O Tm O Tm O Gd Gd Gd Tm O O O Gd O O", "tags": "00010011011110000011101100110101000001010110010010111111110011111000000011221221212122212111122122222211211112222122112211212112221121111212111211111111111111111111", "positions_angstrom": [[3.497, 2.172, 6.236], [4.709, 10.22, 8.563], [0.591, 2.062, 8.598], [7.38, 2.57, 9.269], [2.102, 1.363, 6.246], [1.678, 7.81, 5.138], [0.796, 1.832, 10.164], [2.358, 3.001, 11.938], [9.574, 1.588, 8.254], [8.584, 0.752, 10.568], [6.05, 3.42, 9.125], [10.163, 5.34, 11.734], [5.473, 3.819, 10.637], [1.025, 2.388, 5.58], [9.637, 4.157, 6.329], [4.038, 8.484, 5.79], [7.383, 0.137, 8.205], [5.687, 0.768, 6.396], [4.796, 8.412, 10.502], [0.875, 2.506, 11.625], [-0.21, 3.729, 11.587], [10.448, 8.305, 8.871], [4.722, 10.027, 10.197], [10.043, 6.099, 10.315], [1.365, 6.654, 7.519], [8.922, 6.267, 7.949], [8.077, 7.812, 9.966], [2.319, 7.783, 9.796], [2.509, 8.99, 5.896], [9.428, 1.673, 14.868], [2.26, 10.498, 5.371], [3.537, 0.339, 10.848], [4.19, 7.248, 8.167], [8.236, 1.189, 9.073], [9.948, 6.637, 5.603], [6.011, 10.142, 7.537], [7.526, 5.428, 5.909], [3.863, 7.332, 9.74], [5.747, 3.474, 6.311], [6.139, 8.108, 13.623], [4.978, 2.168, 6.85], [8.047, 6.798, 16.207], [0.87, 5.929, 12.628], [4.911, 2.234, 8.493], [9.001, 5.64, 6.458], [5.911, 6.067, 12.32], [5.216, 6.1, 6.271], [1.629, 1.094, 7.794], [7.51, 4.022, 16.739], [0.963, 3.523, 7.958], [4.842, 5.065, 11.555], [9.332, 7.146, 9.25], [7.462, 0.542, 11.725], [3.066, 8.157, 14.632], [5.221, 6.776, 13.693], [4.033, 5.902, 10.456], [4.101, 4.499, 12.854], [8.803, 4.55, 17.636], [6.573, 4.87, 8.364], [2.074, 9.091, 7.449], [8.778, 5.641, 12.595], [6.098, 0.095, 10.911], [0.477, 1.466, 12.882], [8.151, 9.903, 12.638], [0.436, 2.094, 14.428], [6.244, 4.941, 6.756], [4.938, 7.596, 6.798], [1.471, 7.997, 8.444], [6.199, 8.6, 7.071], [1.042, 6.544, 5.92], [1.518, 5.007, 5.636], [0.704, 3.779, 6.355], [9.349, 8.958, 19.514], [4.202, 10.24, 19.987], [6.0, 6.318, 21.796], [9.5, 3.795, 21.606], [5.974, 3.947, 19.561], [7.75, 5.202, 22.088], [7.746, 9.081, 23.541], [6.212, 7.729, 17.714], [6.0, 3.793, 21.604], [4.306, 5.057, 19.975], [2.5, 6.317, 21.797], [6.332, 4.838, 17.634], [4.25, 5.203, 22.088], [0.748, -0.045, 22.073], [7.753, 6.642, 23.608], [7.776, 5.13, 19.934], [9.499, 1.074, 21.788], [0.322, 9.081, 16.285], [0.938, 3.582, 14.478], [7.78, 10.32, 20.008], [4.262, 1.414, 16.44], [4.247, 9.082, 23.545], [4.25, 6.642, 23.611], [2.029, 7.345, 18.316], [5.997, 9.046, 21.592], [4.248, 3.828, 23.557], [9.5, 6.32, 21.786], [4.248, 1.387, 23.602], [9.5, 9.048, 21.59], [6.001, 7.792, 23.178], [9.008, 5.912, 14.645], [2.488, 7.011, 15.651], [2.5, 9.043, 21.591], [7.822, 6.5, 18.202], [9.399, 3.7, 19.439], [9.755, 2.045, 18.462], [5.998, 0.044, 18.134], [0.749, 5.203, 22.086], [9.5, 7.79, 23.173], [0.75, 3.829, 23.558], [0.749, 1.386, 23.604], [8.957, 7.817, 14.04], [2.5, 7.792, 23.178], [2.499, 1.069, 21.786], [9.171, 10.116, 17.93], [3.296, 0.367, 15.118], [9.5, 2.536, 23.186], [5.999, 2.535, 23.184], [0.729, 9.83, 19.787], [7.812, 1.042, 18.302], [7.748, 3.828, 23.56], [7.204, 2.427, 16.854], [2.498, 3.793, 21.602], [4.556, 2.64, 19.289], [9.73, 7.29, 18.373], [4.248, -0.047, 22.072], [0.745, 6.641, 23.608], [5.999, 1.07, 21.79], [5.948, 8.945, 19.426], [4.017, 1.014, 18.294], [7.749, 1.386, 23.606], [2.628, 8.851, 19.458], [7.652, 7.817, 19.741], [4.325, 7.787, 19.358], [0.722, 4.526, 19.813], [0.748, 9.081, 23.544], [0.676, 7.298, 16.856], [7.749, -0.044, 22.072], [2.671, 10.019, 17.811], [2.174, 1.988, 18.597], [2.632, 3.825, 19.279], [2.499, 2.535, 23.182], [6.637, 8.475, 15.666], [0.196, 5.889, 15.55], [4.252, 8.997, 15.445], [7.754, 4.25, 15.164], [7.519, 2.597, 19.564], [5.252, 6.28, 15.222], [7.295, 1.698, 14.711], [4.419, 1.115, 13.818], [0.702, 0.576, 17.639], [7.69, 10.269, 15.436], [4.11, 6.462, 17.38], [7.74, 7.732, 12.072], [4.306, 2.026, 11.917], [2.198, 5.132, 13.932], [2.085, 9.324, 14.162], [6.973, 1.804, 12.605], [1.358, 1.148, 15.449], [9.782, 9.796, 14.366], [3.64, 7.2, 13.401], [2.944, 4.688, 17.614]]}, "notes_on_the_results": {"known_limit": "Where our DFT code holds a lanthanide's 4f shell in the core, it uses pslibrary's PAW files with an added f projector. That projector was set by agreement with VASP, so a repeat in VASP isn't wholly independent. "}, "run_times": ["melt and quench of 2 cells with the learned potential PET-MAD, 64 runs (164 atoms): 3,252 to 5,712 s each on 4 vCPUs (AMD EPYC, Intel Xeon).", "r²SCAN relaxation in VASP, 128 runs (164 atoms): 1,380 to 11,804 s each on 16 vCPUs (AMD EPYC, Intel Xeon).", "HSE06 single point in VASP, 4 runs (164 atoms): 1,364 to 2,276 s each on 16 vCPUs (AMD EPYC)."]}